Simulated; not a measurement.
{"formula": "TiRhSi", "space_group": "Pnma", "property": "orbital make-up of the electronic states", "method": {"name": "r²SCAN, with Löwdin's projections of the states", "program": "our DFT code", "known_error": "In our tests on 61 crystals, our DFT code and VASP agreed within 0.05 eV on a centre and 1 point on a share nine times in ten, but another choice of orbitals often changes a share by 10 to 60% of itself, and typically moves a centre by 0.1 eV, or by 0.3 for an early metal's d and 0.7 for a metal's p."}, "notes": ["Our DFT code projects the states on free atoms' orbitals, made orthogonal by Löwdin's method, and our own script averages over energy, so counts and shares are approximate.", "A shell's centre is the mean energy of the middle 80% of its filled states, over all its element's atoms, and its marks are the means around their 10% and 90% points. Its count includes its share of the bonds, so a formally empty shell has one too.", "Energies are from the Fermi level, and states are counted down to −12 eV, or −17 for Ti 3d and Si 3p. A shell may have gaps between its marks, so its centre is a mean and needn't be a level. Weight in a distant band can pull a mark far out, and the centre too.", "Densities of states are of both spins, and are converged to about 5%, except beside narrow peaks and in dips. Those at the Fermi level are averaged over about 0.1 eV, so beside a steep edge they take in its tail.", "The rest of the states lies in shells that aren't named, such as most elements' outer s, or in no orbital, as between the atoms. Most metals' empty p shells aren't projected on, so their neighbours' counts and shares take in part of that weight."], "caution": "The crystal's structure or ground state is in some doubt; see the notes after the results.", "structure": {"cell": {"a": 6.258, "b": 3.804, "c": 7.222}, "sites": [["Ti", "4c", 0.0238, 0.25, 0.1839], ["Rh", "4c", 0.1515, 0.25, 0.5648], ["Si", "4c", 0.269, 0.25, 0.8797]], "relaxed_in": "r²SCAN", "starting_structure": "a calculated one from the Materials Project"}, "values": {"filled_shells": {"Ti 3d": {"electrons_per_atom": 2.9, "centre_eV": -1.9, "lower_mark_eV": -5.4, "upper_mark_eV": -0.2}, "Rh 4d": {"electrons_per_atom": 8.3, "centre_eV": -3.45, "lower_mark_eV": -5.6, "upper_mark_eV": -1.4}, "Si 3p": {"electrons_per_atom": 3.0, "centre_eV": -3.77, "lower_mark_eV": -5.8, "upper_mark_eV": -0.9}}, "states_at_the_fermi_level_per_eV_per_atom": 0.84, "mean_states_per_eV_per_atom_in_ranges_from_the_fermi_level": {"−1.5 to 0 eV": 0.67, "−0.3 to 0 eV": 0.74, "0 to 0.3 eV": 0.82, "0 to 1.5 eV": 0.71}, "shares_at_the_fermi_level_percent": {"Ti 3d": 60, "Rh 4d": 24, "Si 3p": 11, "the rest": 6}, "states_at_the_fermi_level_per_eV_per_atom_of_its_element": {"Ti 3d": 1.49, "Rh 4d": 0.6, "Si 3p": 0.27}}, "ground_state": {"method": "r²SCAN", "program": "our DFT code", "energy_above_hull_meV_per_atom": 0, "magnetic_order": "none"}, "notes_on_the_results": {"notes": ["Within 1.5 eV of the Fermi level the density of states, per eV and atom and averaged over about 0.1 eV, is highest (1.22) at +1.25 eV. Within 1.5 eV of the Fermi level it is lowest (0.17) at +0.55 eV.", "The remaining notes are on the crystal's structure and ground state.", "Learned potentials relaxed some other structures of this formula and put them higher, and DFT didn't calculate them, so one may still be lower."]}, "run_times": {"this_property": ["Our DFT code, r²SCAN single point with density of states (12 atoms, 270 k-points, 1,683-point k-mesh for the density of states): 31 s on 16 vCPUs (AMD EPYC)."]}}